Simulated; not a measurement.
{"formula": "Fe5Al8", "space_group": "I-43m", "property": "surface energy and work function", "of": {"face": "(1 0 0)", "termination": "half a plane of Fe, with 2 Al at 0.34 Å beneath it as cut"}, "method": {"name": "r²SCAN on a slab", "program": "dft", "known_error": "In our r²SCAN tests on four faces of Fe and Ni, work functions were 0.25 to 1.0 eV too low, and Fe's mean surface energy matched measurement; other magnets' are untested."}, "notes": ["The slab was started in the crystal's magnetic order, and no other was tried at the face.", "The surface stress is rough: in our test on one face of a metal, it went from 0.8 to 1.9 N/m with the mesh and the thickness.", "The moments are sizes, for each element's outermost atoms, however deep those lie. Each is within a sphere whose radius is about 0.4 of its atom's shortest bond, so a change in that bond at the face changes the value by that alone.", "The cut leaves half of one plane on each side, and a face that ends in a whole plane can have very different values.", "The cut breaks 41.2 Fe–Al (2.53 to 2.84 Å), 15.5 Al–Al (2.63 Å) and 6.4 Fe–Fe (2.48 to 2.69 Å) bonds per nm², for the two new faces together.", "The slab is bare and stoichiometric. A learned potential (PET-OMat) chose its cut and starting positions, from which r²SCAN relaxed it. A reconstruction may have been missed, and no other thickness was tried.", "The remaining notes are on the crystal's structure and ground state.", "r²SCAN puts the magnetic metals Cr, Fe and Co too low in energy beside many of their compounds, so one that has been made can seem unstable, most of all where that element is among its competing phases.", "r²SCAN can give a metal moments that are too large, or that the real one lacks, and can choose the wrong order."], "values": {"surface_energy_J_per_m2": 1.7, "work_function_eV": 4.41, "tensile_surface_stress_averaged_over_directions_N_per_m": 1.8, "outer_atoms_move_out_from_slab_middle_A": {"Fe": -0.32}, "moment_within_spheres_of_topmost_atoms_μB": {"Fe": 2.71}, "their_moment_within_spheres_in_the_crystal_μB": {"Fe": 2.39}}, "structure": {"cell": {"a": 8.81}, "sites": [["Fe", "8c", 0.1687, 0.1687, 0.1687], ["Fe", "12e", 0.3592, 0, 0], ["Al", "8c", 0.3945, 0.3945, 0.3945], ["Al", "24g", 0.1893, 0.1893, 0.4619]], "relaxed_in": "r²SCAN", "starting_structure": "a calculated one from the Materials Project", "slab": {"atoms": 104, "thickness_A": 17.6, "surface_cell": {"a": 8.81, "b": 8.81, "gamma": 90.0}}}, "ground_state": {"method": "r²SCAN", "program": "dft", "energy_above_hull_meV_per_atom": 43, "magnetic_order": "antiferromagnetic"}, "notes_on_the_results": {"notes": ["Another cut of this face gives 1.64 J/m²."]}, "run_times": {"this_property": ["The learned potential PET-OMat, first guess at the structure, which DFT may not use (52 atoms): 8 s on 4 vCPUs (Intel Xeon).", "The learned potential PET-OMat, screening and relaxations of candidate slabs, 6 runs: from 8 s (at most 96 atoms) to 4.1 min (at most 175 atoms, 4 faces) on 16 vCPUs (AMD EPYC), summing to 9.3 min.", "r²SCAN relaxation in a fixed cell, 3 runs (104 atoms, spin-polarised, cell with vacuum): from 39 min (15 k-points, 5 steps) to 1.9 h (25 k-points, 6 steps) on 16 vCPUs (AMD EPYC), summing to 3.8 h.", "r²SCAN relaxation in a fixed cell, 2 runs (156 atoms, 9 k-points, spin-polarised, cell with vacuum): 92 min (7 steps) and 3.3 h (13 steps) on 32 vCPUs (AMD EPYC).", "r²SCAN single point, 6 runs (spin-polarised): from 9.1 min (52 atoms, 380 k-points) to 3.5 h (156 atoms, 20 k-points, cell with vacuum) on 32 vCPUs (AMD EPYC), summing to 6.7 h.", "r²SCAN single point, 2 runs (52 atoms, spin-polarised): 4.2 min (392 k-points) and 33 min (385 k-points) on 16 vCPUs (AMD EPYC).", "Together these used 444 vCPU-hours.", "These runs were for 5 cuts of its faces together."]}}